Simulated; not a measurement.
{"formula": "KNaLaTaO5", "space_group": "P4/nmm", "property": "Bader charges", "method": {"name": "r²SCAN, with Bader's analysis of the density", "program": "our DFT code", "known_error": "In our tests on over 100 crystals, our DFT code's and VASP's mean charges of an element differed by 0.01 e in the median, and by about 0.3 e at most, in perchlorates, where our DFT code's match a calculation with all the electrons."}, "notes": ["Sites are numbered by element in the order of the structure's list, and are given only where an element's atoms differ by 0.05 e or more.", "A Bader charge is not an oxidation state: in a salt it's usually smaller, and in an alloy it also counts how the atoms share the space.", "Our own script averages the atoms' charges, and gives any maximum of the density on a bond between two like atoms of a non-metal or metalloid to those atoms.", "The values leave out spin–orbit coupling.", "The remaining notes are on the crystal's structure and ground state.", "In a wide-gap oxide of Ti, V, Nb, Ta, Mo or W, the gap in r²SCAN is typically 0 to 15% below the measured edge of absorption, by our tests."], "values": {"mean_charges_e": {"K": 0.86, "Na": 0.87, "La": 2.18, "Ta": 2.82, "O": -1.35}, "charges_of_unlike_sites_e": {"O1": -1.29, "O2": -1.36}, "mean_basin_volumes_Å3": {"K": 20.3, "Na": 8.3, "La": 17.9, "Ta": 10.6, "O": 16.4}}, "structure": {"origin_choice": 2, "cell": {"a": 5.801, "c": 8.272}, "sites": [["K", "2a", 0.75, 0.25, 0], ["Na", "2c", 0.25, 0.25, 0.2408], ["La", "2b", 0.75, 0.25, 0.5], ["Ta", "2c", 0.25, 0.25, 0.7463], ["O", "2c", 0.25, 0.25, 0.9684], ["O", "8j", 0.0218, 0.0218, 0.6763]], "relaxed_in": "r²SCAN", "starting_structure": "a calculated one from the Materials Project"}, "ground_state": {"method": "r²SCAN", "program": "our DFT code", "energy_above_hull_meV_per_atom": 0, "magnetic_order": "none"}, "run_times": {"this_property": ["Our DFT code, r²SCAN single point with Bader charges (18 atoms, 150 k-points): 23 s on 4 vCPUs (AMD EPYC)."]}}